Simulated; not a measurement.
{"formula": "BaCaPdAl", "space_group": "R3m", "property": "Bader charges", "method": {"name": "r²SCAN+rVV10, with Bader's analysis of the density", "program": "our DFT code", "known_error": "In our tests on over 100 crystals, our DFT code's and VASP's mean charges of an element differed by 0.01 e in the median, and by about 0.3 e at most, in perchlorates, where our DFT code's match a calculation with all the electrons."}, "notes": ["A Bader charge is not an oxidation state: in a salt it's usually smaller, and in an alloy it also counts how the atoms share the space.", "Our own script averages the atoms' charges, and gives any maximum of the density on a bond between two like atoms of a non-metal or metalloid to those atoms.", "Electrons between the atoms, as in an electride, count as an atom's unless the density has a maximum there.", "The remaining notes are on the crystal's structure and ground state.", "r²SCAN+rVV10 can give a metal moments that are too large, or that the real one lacks, and can choose the wrong order."], "caution": "The crystal's structure or ground state is in some doubt; see the notes after the results.", "values": {"mean_charges_e": {"Ba": 0.86, "Ca": 0.94, "Pd": -2.49, "Al": 0.68}, "mean_basin_volumes_Å3": {"Ba": 41.0, "Ca": 30.5, "Pd": 41.0, "Al": 20.2}}, "structure": {"cell": {"a": 4.335, "c": 24.468}, "sites": [["Ba", "3a", 0, 0, 0], ["Ca", "3a", 0, 0, 0.179], ["Pd", "3a", 0, 0, 0.4358], ["Al", "3a", 0, 0, 0.7649]], "relaxed_in": "r²SCAN+rVV10", "starting_structure": "a calculated one from the Alexandria database"}, "ground_state": {"method": "r²SCAN+rVV10", "program": "our DFT code", "energy_above_hull_meV_per_atom": 110, "magnetic_order": "ferromagnetic", "kind_of_order_is_decided_in_this_method": false}, "notes_on_the_results": {"notes": ["The remaining notes are on the crystal's structure and ground state.", "The magnetic order is undecided, since no order with opposed spins was tried."]}, "run_times": {"this_property": ["Our DFT code, r²SCAN+rVV10 single point with Bader charges (4 atoms, 1,728 k-points, spin-polarised): 55 s on 16 vCPUs (AMD EPYC)."]}}